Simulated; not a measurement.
{"formula": "Cs2HfF6", "space_group": "P-3m1", "property": "point defect", "of": {"defect": "Sc on Hf's site"}, "method": {"name": "r²SCAN supercell at one k-point, searched from several starting structures in PBEsol, relaxed in VASP, given its energies by single points in our DFT code, corrected for its size, and set against HSE06's band edges", "program": "VASP 6.6.1 for the supercells' structures, with our DFT code for their energies, our DFT code for the band edges and the permittivity, and pydefect 0.10.1 for the correction", "known_error": "Twenty-four acceptors' levels were 0.26 eV from measured ones on average, and mostly too deep, and localised holes were up to 0.8 eV too deep; formation energies were 0.5 eV off for Schottky and Frenkel pairs, nearly all in halides, and a like calculation of neutral oxygen vacancies was 0.8 eV off. All those tests but the oxygen vacancies' had VASP's energies for the supercells, and not our DFT code's. The cells weren't relaxed again in our DFT code, which would usually change the energies only slightly. A capture's relaxation and emission peak are more sensitive to that."}, "notes": ["Charges from +1 to −1 were calculated, in a supercell of 54 atoms whose images lie 10.0 Å apart. There, at one mean-value k-point, away from Γ, VASP relaxed ten defect structures with PBEsol, and then, with r²SCAN, the best at each charge that the defect held. A relaxation stops, often at its first step in the second functional, once it is predicted to gain under 4 meV more in the first or 8 meV in the second, and that gain is counted. One that runs out of steps may have up to 50 meV left. The size correction (after Kumagai and Oba) uses a static permittivity of 7.2 to 7.5 by axis.", "Where Sc has a partly filled d or f shell, its levels are less sure, since r²SCAN misplaces such a shell.", "The remaining notes are on the crystal's structure and ground state.", "The gap of a halide in r²SCAN is typically 25 to 35% too narrow, by our tests."], "caution": "Some of these results are doubtful; see the notes after them.", "values": {"host_band_gap_eV": 9.58, "stable_charges": [0, -1], "further_charges_may_be_stable": true, "transition_levels": [{"charges": "0/-1", "above_valence_band_eV": 3.49, "below_conduction_band_eV": 6.09, "kind": "hole localised at the defect"}], "formation_energy_with_fermi_level_at_valence_band_top_eV": {"0": 0.34, "-1": 3.82}, "formation_energy_with_fermi_level_in_mid_gap_eV": -0.97, "growth_for_these_energies": {"favours_the_defect": "most", "chemical_potentials_from_elements_at_0_K_eV": {"Sc": -13.92, "Hf": -16.68}, "in_equilibrium_with": ["F₂ gas at 1000 K and 1 bar", "solid Cs₂ScF₅ (structure by analogy)"]}, "unpaired_electrons": {"0": 1, "-1": 0}, "capture_of_a_carrier": {"charge_before": 0, "captures": "electron", "zero_phonon_line_eV": 6.09, "relaxation_energy_eV": 2.68, "mean_phonon_energy_meV": 49, "huang_rhys_factor": 54.9, "classical_barrier_to_nonradiative_capture_eV": 1.08, "emission_peak_if_radiative_eV": 3.41, "emission_width_at_300_K_eV": 0.99}}, "structure": {"cell": {"a": 6.382, "c": 4.982}, "sites": [["Cs", "2d", "1/3", "2/3", 0.3033], ["Hf", "1a", 0, 0, 0], ["F", "6i", 0.1514, 0.8486, 0.7778]], "relaxed_in": "r²SCAN", "starting_structure": "a measured one from the Crystallography Open Database"}, "ground_state": {"method": "r²SCAN", "program": "our DFT code", "energy_above_hull_meV_per_atom": 0, "magnetic_order": "none"}, "notes_on_the_results": {"notes": ["Aligned by the mean electrostatic potential, HSE06's valence-band top lies 1.04 eV below r²SCAN's, and its conduction-band bottom 0.27 eV above r²SCAN's, whose gap is 8.27 eV with the supercell's settings. These values leave out spin–orbit coupling, which narrows the ground state's gap by 0.06 eV. Unless it is said below, a deep level stays put while those edges move, so its depth changes by that edge's shift.", "The formation energies and levels are from single points in our DFT code with r²SCAN, at the same k-point, on the structures that VASP relaxed: the perfect cell's and the defect's at charges of +1, 0 and −1, and also as the trapped hole distorts it. The elements' energies are our DFT code's too, as the chemical potentials are. The structures, the spins, the orbitals that decide which states count and the relaxation that follows a capture are VASP's. So are r²SCAN's own gap and band edges above, and the energy by which the perfect crystal traps a carrier, which therefore compares only roughly with the energies here.", "At the level (0/−1) the hole is localised on a pair of F that were 2.79 Å apart. Its energy is taken from the orbital that it empties, in the distorted cell with that orbital filled, since r²SCAN would spread it out, and moves with the valence-band top from r²SCAN to HSE06. It isn't known whether the defect can turn positive, since no starting structure put a second hole into the first one's distortion.", "At a charge of −1, it has 6 F at 2.04 Å, where Hf had 6 F at 2.01 Å. At a charge of 0 the defect has the localised hole. It is shared by two F, which close from 2.79 to 2.00 Å and hold 53% and 46% of its orbital.", "At a charge of 0 the defect can capture an electron from the conduction-band bottom, which frees 6.09 eV. The atoms then move, by 7.0 amu^½ Å in mass-weighted distance, and give 2.68 eV to phonons, so the emission peaks at 3.41 eV. Of that relaxation, 0.57 eV is the correction for the cell's size, mostly for the ions' polarisation beyond it. The motion and its forces are only those within the cell. By the forces that set off that motion, the phonons' mean energy is 49 meV, and so the Huang–Rhys factor is 55. That makes the band 0.85 eV wide at half its height in the cold, and 0.99 eV at 300 K. The two states' parabolas cross 1.1 eV up, which is the classical barrier to capture without light. Any error in HSE06's gap passes into these energies. Stiff modes rule the phonons' mean energy, so the Huang–Rhys factor is a lower bound. The electron is taken from its band's edge, though by this method it first traps itself in this crystal, by 1.31 eV, which would lower the zero-phonon line by as much. In our tests in GaN, this method's emission peaks were 0.15 to 0.9 eV too low.", "By this method a hole also traps itself in the perfect crystal, by 1.89 eV, so no more than the rest of its depth binds it to the defect.", "F₂ is taken as no richer than at 1000 K and 1 bar, and all else is at 0 K. With the Fermi level less than 5.75 eV below the conduction-band bottom its energy is below zero, so it would form until it had pushed the Fermi level back.", "Only the nearest neighbours are listed, so longer bonds may be left out. HSE06 often makes so wide a gap too narrow, by a few tenths of an eV or, in the widest, by over 2 eV, so levels may lie further from one edge or both than is given, and one just inside the true gap may be missed. The edges' error also passes into the formation energies of charged states, and of those with a shallow or localised carrier.", "The remaining notes are on the crystal's structure and ground state.", "Learned potentials relaxed some other structures of this formula and put them higher, and DFT didn't calculate them, so one may still be lower."]}, "run_times": {"this_property": ["Our DFT code, r²SCAN single point (9 atoms, 60 k-points): 3 s on 4 vCPUs (Intel Xeon Platinum 8488C).", "Our DFT code, HSE06 single point with band energies (9 atoms, 36 k-points, bands at 2 k-points): 36 s on 16 vCPUs (Intel Xeon).", "Our DFT code, r²SCAN single point with band energies (9 atoms, 150 k-points, bands at 4 k-points): 8 s on 4 vCPUs (Intel Xeon 6975P-C).", "Our DFT code, r²SCAN DFPT Γ-point phonons, permittivity and Born charges with their ground state (9 atoms, 60 k-points, further k-points of its own for the field's response): 32 s on 4 vCPUs (AMD EPYC).", "pydefect, finite-size charge corrections, 16 runs: 2 to 3 s each on 4 vCPUs, summing to 39 s.", "Our DFT code, r²SCAN single point, 5 runs (54 atoms, 1 k-point): from 16 s to 2.7 min (spin-polarised, charged cell) on 4 vCPUs (Intel Xeon), summing to 6.9 min.", "Our DFT code, r²SCAN single point with band energies (9 atoms, 150 k-points, bands at 16 k-points): 15 s on 4 vCPUs (Intel Xeon).", "Its runs, timed or not, include those on the perfect crystal, and any on an element, but not those behind its hull of competing phases."]}}